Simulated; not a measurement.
{"formula": "CaPd2Au", "space_group": "P4/mmm", "property": "plasma frequency and Fermi velocity", "method": {"name": "r²SCAN", "program": "The DFT code and BoltzTraP2 26.3.1", "known_error": "In our tests on 28 metals, its plasma frequencies missed the measured ones by 13% in the median and were mostly too high, most of all in the magnets Fe and FeSn, at 1.7 and 2.6 times the measured."}, "notes": ["BoltzTraP2 interpolated the bands from 270 irreducible k-points. The sums over the Fermi surface are at 300 K, without spin–orbit coupling. The plasma frequency is Drude's, unscreened. All electrons are taken to have one mean free path λ, which isn't calculated. Correlations that make electrons heavier are left out."], "values": {"plasma_frequency_eV": 5.29, "rms_fermi_velocity_1e5_m_per_s": 8.12, "resistivity_times_mean_free_path_1e-16_ohm_m2": 15.3, "lowest_plasma_frequency_eV": 5.09, "highest_plasma_frequency_eV": 5.67, "resistivity_times_mean_free_path_along_best_axis_1e-16_ohm_m2": 14.5, "resistivity_times_mean_free_path_along_worst_axis_1e-16_ohm_m2": 15.8}, "structure": {"cell": {"a": 4.214, "c": 3.975}, "sites": [["Ca", "1a", 0, 0, 0], ["Pd", "2e", 0, 0.5, 0.5], ["Au", "1c", 0.5, 0.5, 0]], "relaxed_in": "r²SCAN", "starting_structure": "a calculated one from the Open Quantum Materials Database"}, "ground_state": {"method": "r²SCAN", "program": "dft", "energy_above_hull_meV_per_atom": 8, "magnetic_order": "none"}, "notes_on_the_results": {"notes": ["The plasma frequency is 5.09 eV in the ab plane and 5.67 along c, with a root mean square of 5.29. On their own k-mesh, these sums have 0.29 states per eV and atom at the Fermi level.", "The resistivity times λ is 15.8 × 10⁻¹⁶ Ω m² in the ab plane and 14.5 along c, with a harmonic mean of 15.3.", "The remaining notes are on the crystal's structure and ground state.", "The crystal lies 8 meV per atom above another structure of this formula, one built by analogy with a form of SrPd₂Au, in space group R-3m."]}, "run_times": {"this_property": ["r²SCAN single point with band energies, 3 runs (4 atoms, 600 k-points): from 9 s (bands at 270 k-points) to 15 s (bands at 320 k-points) on 4 vCPUs (AMD EPYC), summing to 34 s.", "BoltzTraP2, band interpolation and Boltzmann transport, 2 runs (4 atoms, 2 bands): 7 s (112 irreducible k-points) and 7 s (270 irreducible k-points) on 4 vCPUs (AMD EPYC).", "Together these used 3.2 vCPU-minutes."]}}